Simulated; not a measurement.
{"formula": "LaMgCo2", "space_group": "Amm2", "property": "magnetocrystalline anisotropy and orbital moments", "method": {"name": "r²SCAN with spin–orbit coupling, in the projected form, by second variation, summed by tetrahedra, without the spins' canting", "program": "dft", "known_error": "On 20 ferromagnetic metals in our tests, given their measured structures and orders, it had the measured easy direction for 16 and the anisotropy constant within a factor of two for 10, but another order can reverse its sign. r²SCAN has no unique form for spins that can tilt. On 60 random magnets with small cells, in the DFT code but with smearing, older PAW data and coarser k-meshes, the spin–orbit part in its multicollinear form, which we trust less, differed from the projected form's by a median of 21%, and had the other sign for 6."}, "notes": ["The anisotropy is for 0 K, and includes the dipolar energy. We haven't tested the orbital moments against measurements.", "The remaining notes are on the crystal's structure and ground state.", "r²SCAN puts the magnetic metals Cr, Fe and Co too low in energy beside many of their compounds, so one that has been made can seem unstable, most of all where that element is among its competing phases.", "r²SCAN can give a metal moments that are too large, or that the real one lacks, and can choose the wrong order."], "caution": "The crystal's structure or ground state is in some doubt; see the notes after the results.", "values": {"anisotropy_constant_MJ_per_m3": 0.058, "anisotropy_energy_meV_per_magnetic_atom": 0.014, "easy_axis": "a", "hard_axis": "[0 −0.40 1]", "direction_is_clear_of_the_k_point_error": false, "orbital_moments_μB": {"spins along a": {"Co1": 0.074, "Co2": 0.066}, "spins along [0 1 0.07]": {"Co1": 0.058, "Co2": 0.068}}}, "structure": {"cell": {"a": 3.865, "b": 4.149, "c": 10.031}, "sites": [["La", "2a", 0, 0, 0], ["Mg", "2b", 0.5, 0, 0.2882], ["Co", "2a", 0, 0, 0.7158], ["Co", "2b", 0.5, 0, 0.6088]], "relaxed_in": "r²SCAN", "starting_structure": "a calculated one from the Alexandria database"}, "ground_state": {"method": "r²SCAN", "program": "dft", "energy_above_hull_meV_per_atom": 174, "magnetic_order": "antiferromagnetic"}, "notes_on_the_results": {"notes": ["In the calculated order, spins are parallel out to 3.87 Å, and opposed in all of the Co1–Co1 pairs at 4.15 Å and in all of the Co2–Co2 pairs at 4.15 Å. An element's sites are numbered as they come in the structure. The real crystal's pattern can be another.", "Spin–orbit coupling is added to the collinear state by second variation. In r²SCAN the spin moments within atomic spheres are Co1 ±1.60, Co2 ±1.52 μB.", "The easiest direction comes out as a. Spins along [0 1 0.07] cost 0.0145 meV per magnetic atom more, and along [0 −0.40 1], the hardest, 0.0989. The barrier between the first two is K = 0.058 MJ/m³, to within about 0.029 from the k-points and how they are summed. K is too near its error, so which direction is easier isn't settled. The order has less symmetry than the crystal, and this is for the domain whose spins are reversed by the shortest step along [011] and kept by that along [0 1 −1].", "In meV per magnetic atom, the energy along [0 1 0.07] less that along a is made of −0.0361 from spin–orbit coupling in second variation with smearing, +0.0145 from removing the smearing and +0.0361 from the dipolar fields between the atoms (without a sample's shape). Half the change in each element's spin–orbit energy is La −0.0631, Mg +0.0004, Co +0.0293. That splits what two elements cause together equally between them, and would add up to the first part if second order were exact.", "Orbital moments are means over a site's atoms, projected on orthogonalised (Löwdin) atomic orbitals, in second variation, and positive where parallel to the atom's spin.", "The dipolar part is summed over the spin density of the run without spin–orbit coupling. It leaves out each atom's field on itself, taking an atom to be all the points that lie nearest to it. With touching spheres as the atoms, it would be +0.0397 meV per magnetic atom, in place of +0.0361.", "In its projected form, r²SCAN sees the spin density only along the direction that is being tested, so a tilt of the spins away from that direction has no exchange field. Symmetry lets the spins cant when they lie along some of these directions. The projected form leaves out the energy of that canting, which can exceed the whole anisotropy, and reverse its sign.", "The finest k-mesh has 2,304 points. The directions' energies are summed on it by tetrahedra, which have no smearing but converge more slowly with the k-mesh. The density, the spin and orbital moments and the elements' shares have a Gaussian smearing of 0.1 eV. The PAW data and the cutoff, of 561 eV, are the defaults of the DFT code.", "The remaining notes are on the crystal's structure and ground state.", "In its magnetic order, a distortion strains the crystal by up to 0.2% and shifts atoms by up to 0.03 Å, which is averaged out in the structure that is given."]}, "run_times": {"this_property": ["r²SCAN single point (8 atoms, 288 k-points, spin-polarised): 35 s on 8 vCPUs (Intel Xeon).", "NumPy and SciPy, dipolar sum over the spin density: 2 s on 8 vCPUs (Intel Xeon).", "r²SCAN single point with force-theorem magnetic anisotropy, continued from the converged state (8 atoms, 288 k-points, 2,304-point k-mesh for the non-self-consistent bands, spin-polarised): 5.5 min on 8 vCPUs (Intel Xeon).", "Together these used 49 vCPU-minutes."]}}